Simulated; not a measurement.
{"formula": "C3H5NS2", "space_group": "P-1", "property": "orbital make-up of the electronic states", "method": {"name": "r²SCAN+rVV10, with Löwdin's projections of the states", "program": "our DFT code", "known_error": "In our tests on 61 crystals, our DFT code and VASP agreed within 0.05 eV on a centre and 1 point on a share nine times in ten, but another choice of orbitals often changes a share by 10 to 60% of itself, and typically moves a centre by 0.1 eV, or by 0.3 for an early metal's d and 0.7 for a metal's p."}, "notes": ["Our DFT code projects the states on free atoms' orbitals, made orthogonal by Löwdin's method, and our own script averages over energy, so counts and shares are approximate.", "A shell's centre is the mean energy of the middle 80% of its filled states, over all its element's atoms, and its marks are the means around their 10% and 90% points. Its count includes its share of the bonds, so a formally empty shell has one too.", "Energies are from the valence-band top, and states are counted down to −12 eV. A shell may have gaps between its marks, so its centre is a mean and needn't be a level. Weight in a distant band can pull a mark far out, and the centre too.", "The shares of the highest filled and the lowest empty state are means over any states that are degenerate with them. Those within 0.3 eV can differ, since a flatter band nearby can outweigh that state.", "The rest of the states lies in shells that aren't named, such as most elements' outer s, or in no orbital, as between the atoms.", "The remaining notes are on the crystal's structure and ground state.", "In a crystal of molecules, the gap in r²SCAN+rVV10 was typically 35 to 45% narrower than by G₀W₀ in our tests."], "caution": "Some of these results are doubtful; see the notes after them.", "structure": {"cell": {"a": 5.376, "b": 6.393, "c": 7.531, "alpha": 84.6, "beta": 75.59, "gamma": 71.93}, "sites": [["C", "2i", 0.0727, 0.1558, 0.2299], ["C", "2i", 0.1089, 0.4611, 0.6996], ["C", "2i", 0.3083, 0.2408, 0.125], ["H", "2i", -0.002, 0.0821, 0.1367], ["H", "2i", 0.1354, 0.0308, 0.3324], ["H", "2i", 0.3132, 0.6819, 0.5929], ["H", "2i", 0.3544, 0.2138, 0.9781], ["H", "2i", 0.4876, 0.1643, 0.1778], ["N", "2i", 0.1425, 0.6589, 0.68], ["S", "2i", 0.2043, 0.536, 0.1621], ["S", "2i", 0.3307, 0.2275, 0.6079]], "relaxed_in": "r²SCAN+rVV10", "starting_structure": "a measured one from the Crystallography Open Database"}, "values": {"filled_shells": {"C 2p": {"electrons_per_atom": 2.7, "centre_eV": -5.7, "lower_mark_eV": -9.2, "upper_mark_eV": -3.7}, "H 1s": {"electrons_per_atom": 0.6, "centre_eV": -6.4, "lower_mark_eV": -10.8, "upper_mark_eV": -2.6}, "N 2p": {"electrons_per_atom": 3.6, "centre_eV": -6.29, "lower_mark_eV": -10.5, "upper_mark_eV": -0.9}, "S 3p": {"electrons_per_atom": 4.1, "centre_eV": -2.33, "lower_mark_eV": -6.3, "upper_mark_eV": -0.3}}, "shares_within_0.3_eV_of_the_valence_band_top_percent": {"S 3p": 90, "N 2p": 4, "C 2p": 3, "H 1s": 1, "the rest": 2}, "shares_within_0.3_eV_of_the_conduction_band_bottom_percent": {"C 2p": 44, "S 3p": 22, "N 2p": 18, "H 1s": 4, "the rest": 12}, "shares_of_the_highest_filled_state_percent": {"S 3p": 93, "C 2p": 2, "N 2p": 2, "H 1s": 1, "the rest": 1}, "shares_of_the_lowest_empty_state_percent": {"C 2p": 46, "S 3p": 22, "N 2p": 18, "H 1s": 6, "the rest": 9}}, "ground_state": {"method": "r²SCAN+rVV10", "program": "our DFT code", "energy_above_hull_meV_per_atom": 147, "magnetic_order": "none"}, "notes_on_the_results": {"notes": ["What a shell has below the lowest energy that is counted, as in the 2s bands of N, O and F, is left out, so its count can be short. That limit may run through a band here, so the marks and centres of H 1s and N 2p may depend on it."]}, "run_times": {"this_property": ["Our DFT code, r²SCAN+rVV10 single point with density of states (22 atoms, 80 k-points, 792-point k-mesh for the density of states): 36 s on 16 vCPUs (AMD EPYC)."]}}